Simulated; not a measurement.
{"film": "amorphous In–Ga–Zn oxide (In:Ga:Zn = 4:1:1)", "defect": "an oxygen vacancy", "method": "Plane-wave PAW DFT in VASP 6.6.1, with the potentials In_d, Ga_d_GW, Zn, O and H, at 450 eV, in a periodic amorphous cell of about 72 metal atoms, made self-consistent at the one k-point (¼, ¼, ¼). Each run begins with a rough one in PBEsol, which in a charged cell gives a BRMIX warning, as it starts from neutral atoms. Every run is a single point at a structure that r²SCAN relaxed in our DFT code, in a cell that a learned potential had quenched. A defect's structure is a minimum from a search about one site. It needn't be the lowest there, nor its charge the stable one. The cell has one defect for about 100 O, and a uniform background cancels any charge. Its O are matched to the perfect film's by the least movement, which also names any vacant site, and a distance from the defect is from the nearest of that site and its H. r²SCAN and LAK are meta-GGAs, and HSE06 is a screened hybrid. A shift is a core electron's binding energy, as XPS sees it, less its element's mean in the perfect cell. An initial-state shift has no hole, and is that of the depth of r²SCAN's 1s level, for the metals too. A shift with the hole comes from the cost in total energy of taking an electron from one atom's O 1s, In 3d, Ga 2p or Zn 2p shell and out of the cell, while the valence electrons relax, without spin, and the atoms and the other core electrons are held. That cost less the 1s level's depth is set against its mean over eight O, or two atoms of that metal, drawn at random from the perfect cell, and the difference is added to the initial-state shift. A defect's cell is aligned with the perfect one on the levels of the half of the atoms that lie furthest from the defect. The atoms described are any hydroxyl's O, the nearest metal to any H on metal and, where electrons are trapped, the nearby metal or pair of metals whose spheres gain most s electrons in r²SCAN. Beside an H, those must also match the metals that hold the electrons in our DFT code. If that leaves no O or no metal, the most changed one is added, which is that within 4 Å whose 1s level the defect moves most, up or down. In, Ga and Zn count as bonded to O within 2.65, 2.35 and 2.5 Å, and to H within 2.45, 2.2 and 2.25, and H to O within 1.3.", "film's_making": "The film is modelled by 7 cubic, periodic and stoichiometric cells of 174 atoms, with no surface and no hydrogen of their own. A learned potential cooled each from a melt, at 10 K/ps from 1,900 to 700 K, at no pressure. 1 more of this film's cells was dropped for beginning to crystallise. r²SCAN relaxed the cells to zero pressure, though a cube keeps a shear stress of about 1 GPa, and aged them: it put a vacancy (neutral, and +2) or a proton at each O, or a hydride beside each metal atom, relaxed, undid that and relaxed again, and kept any form that was over 0.04 eV lower with no O–O or metal–metal bond. A wider search can still find lower ones. A sputtered or ALD film isn't made so, and its structure may differ.", "known_errors": "An initial-state shift can have the wrong sign beside a defect: in our first 450 or so defects, r²SCAN's hole added 0.4 to 1.0 eV at a hydroxyl, and took 0.3 to 1.0 eV from a metal with trapped electrons, 0.2 ± 0.1 from a hydride's metal and 0.1 ± 0.2 from an O beside a vacancy. Beside a charged defect that was alone, with no free carriers, the shifts would be roughly 0.2 eV higher for each positive charge and lower for each negative one, which can be 100% of them, and that isn't added. The few drawn atoms leave the zero of the shifts with a hole unsure by about 0.04 eV, or 8% of a shift of 0.5 eV. In five defects' cells, a cutoff of 600 eV or four k-points moved r²SCAN's shifts by at most 0.01 eV, or 2% of their mean size. Between gases, such shifts were within about 5% of those of PySCF with all electrons, though each metal had only two or three gases. No larger cell was tried, and no second code has repeated a film.", "lab_check": "Against hydroxyls' measured O 1s shifts in eight crystalline hydroxides and oxyhydroxides, r²SCAN's were 14% (0.16 eV) off on average, mostly too small, which passes our bar of 25%. LAK's and HSE06's were 12% off. In amorphous InGaZnO₄, ZnGa₂O₄ and ZnAl₂O₄, seven separations of O 1s from a metal's line, less the same in that metal's own oxide, were 92% (0.23 eV) off in r²SCAN, which misses that bar, though the sources themselves scatter by 0.1 to 0.3 eV. The shifts of metal–metal bonds in GaSe and InSe had the right sign and were 33% too small, but are too few for a test. No shift at a vacancy or a hydride was checked.", "series": "XPS shifts: oxygen vacancies in amorphous In–Ga–Zn oxide (In:Ga:Zn = 4:1:1)", "cell": {"name": "cell 6, site 143", "atoms_with_no_defect": "In48 Ga12 Zn12 O102", "side_Å": 13.17, "film's_density_g/cm³": 6.37}, "charge": "+2", "metals_about_the_vacant_site_in_the_perfect_film": "In3Zn2", "atoms_within_4_Å_of_the_defect_or_described_below,_by_their_numbers_in_this_cell,_xyz_in_Å": "the vacant site: 0.00 0.00 0.00; In 44: 0.40 1.94 1.15; Zn 65: 2.17 -0.16 -1.15; Zn 69: -0.63 -2.13 -1.17; In 30: 1.07 -1.60 1.61; In 1: -1.77 1.04 -1.52; O 147: 1.86 1.72 -0.41; O 78: 1.27 0.38 2.22; O 77: 0.88 -1.38 -2.14; O 132: -0.85 2.64 -0.45; O 143: -1.94 -0.95 -1.99; O 72: -0.15 -2.89 0.52; O 107: 2.71 -1.52 0.19; O 155: -0.05 1.25 -2.94; O 161: -0.88 -1.32 2.89; O 90: -1.18 1.95 2.55; O 94: -3.23 1.37 -0.05; In 11: 0.83 2.90 -1.90; In 33: -0.49 -0.74 -3.73; Ga 59: -2.89 1.94 1.77", "about_this_form": ["The film doesn't go back once this defect is undone, so its changes include a lasting rearrangement."], "atoms": [{"line": "O 1s of atom 147", "is": "the most changed O within 4 Å", "neighbours_(and_how_many_O_each_metal_has)": "Zn at 2.05 Å (4 O), In at 2.15 Å (5 O), In at 2.16 Å (6 O), In at 2.41 Å (6 O)", "from_the_defect_Å": 2.56, "in_the_perfect_film": "In at 2.15 Å (6 O), In at 2.18 Å (6 O), Zn at 2.20 Å (5 O), In at 2.24 Å (6 O)", "moved_from_there_Å": 0.32, "initial-state_shift_in_r²SCAN_eV": 0.31, "of_which_the_change_from_the_perfect_film_eV": 0.52, "shift_with_the_hole_eV": {"r²SCAN": 0.07, "LAK": 0.1, "HSE06": 0.08}}, {"line": "Zn 2p of atom 65", "is": "the most changed metal within 4 Å", "neighbours": "O at 1.98, 1.98, 2.03 and 2.05 Å; nearest metal Zn at 3.04 Å", "from_the_defect_Å": 2.46, "in_the_perfect_film": "O at 2.00, 2.04, 2.10, 2.18 and 2.20 Å; nearest metal In at 3.09 Å", "moved_from_there_Å": 0.31, "initial-state_shift_in_r²SCAN_eV": 0.29, "of_which_the_change_from_the_perfect_film_eV": 0.54, "shift_with_the_hole_eV": {"r²SCAN": 0.19, "LAK": 0.19, "HSE06": 0.21}}], "other_atoms_within_4_Å": {"columns": "the atom (and its neighbours), its distance from the defect in Å, its initial-state shift in r²SCAN, and the change in that from the perfect film, in eV", "rows": ["In 44 (5 O, was 6 O) 2.29 0.09 0.41", "Zn 69 (4 O, was 5 O) 2.51 0.17 0.32", "In 30 (5 O, was 6 O) 2.51 0.41 0.49", "In 1 (5 O, was 6 O) 2.55 0.48 0.49", "O 78 (In4) 2.59 0.50 0.15", "O 77 (InZn3) 2.69 0.13 0.38", "O 132 (In4, was In5) 2.81 0.44 0.30", "O 143 (In3Zn) 2.94 0.81 0.42", "O 72 (In2Zn2) 2.94 0.61 0.35", "O 107 (In3Zn) 3.12 0.37 0.30", "O 155 (In5) 3.20 0.25 0.14", "O 161 (In4) 3.30 -0.25 -0.08", "O 90 (In2Ga, was In3Ga) 3.41 0.38 -0.12", "O 94 (In3Ga) 3.50 0.30 0.08", "In 11 (6 O) 3.56 -0.38 0.06", "In 33 (6 O) 3.83 -0.05 0.12", "Ga 59 (4 O) 3.90 0.00 -0.04"]}, "initial-state_shifts_in_r²SCAN_of_the_cell's_101_O": {"mean_change_from_the_perfect_film_of_the_11_within_4_Å_eV": 0.22, "greatest_eV": {"here": 0.81, "at_the_same_sites_in_the_perfect_film": 0.69}, "number_over_+0.8_eV": {"here": 1, "at_the_same_sites_in_the_perfect_film": 0}}, "rough_addition_to_the_shifts_beside_the_defect_if_it_were_alone,_with_no_background_or_free_carriers,_as_a_point_charge_in_the_film's_calculated_static_permittivity_eV": 0.36, "mean_seconds_for_one_hole_on_16_vCPUs,_with_the_last_two_starting_from_r²SCAN's_orbitals": {"the start in PBEsol": 202, "r²SCAN": 335, "LAK": 381, "HSE06": 2436}, "run_times": ["r²SCAN ground state, with core levels and field gradients, in VASP, 2 runs (173 to 174 atoms): 624 to 996 s each on 16 vCPUs (AMD EPYC, Intel Xeon).", "single points with a core hole in r²SCAN, then LAK, then HSE06, in VASP, 2 runs (173 atoms): 3,203 to 3,509 s each on 16 vCPUs (AMD EPYC, Intel Xeon).", "LAK ground state, with core levels and field gradients, in VASP (173 atoms): 701 s on 16 vCPUs (Intel Xeon).", "HSE06 ground state, with core levels and field gradients, in VASP (173 atoms): 3,189 s on 16 vCPUs (AMD EPYC)."]}